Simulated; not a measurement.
{"series": "the passivants of one O vacancy (at O154, a vacancy of O) in a stack of Al₂O₃ on GaN(0001), by the passivant", "what_changes": "the passivant", "about": "These values are gathered from the members' own records, and the series may have further members that aren't given here. A pair of members is compared in the methods that have both. The methods disagree on it if two put it in opposite orders, each by more than any stated margin, and it's otherwise too close to tell if one is within that margin. Signs are counted likewise. A percentage is null where the mean size is within the margin. Agreement between methods doesn't show that they're right.", "quantities": [{"quantity": "the binding energy against the free atoms or radicals, in eV, with the Fermi level at mid-gap in GaN", "methods_and_checks": ["Plane-wave PAW DFT, with waves that fade out about a cutoff of 510 eV and end at 561, the one k-point (¼, ¼, ¼) and 0.01 eV of Gaussian smearing. The meta-GGA r²SCAN and the screened hybrid HSE06 each relaxed all the atoms, at a fixed lattice. The learned potential PET-MAD proposed the forms. Each defect is in its lowest held charge, and a group such as OH is whole unless a note says otherwise. A layer's band edges are calculated apart, in the same functional on a k-mesh, and lined up by the potential at its inner atoms. They are the bulk material's, and lack a thin layer's confinement, though a monolayer's are those of the lone sheet. A crystal's have r²SCAN's shift from spin–orbit coupling, which nothing else has, and a glass's lie in the tails of its bands. Against 10 measured activation energies of H₂'s reaction with dangling bonds and of the H's loss, with zero-point terms, HSE06 was 0.35 eV off on average (16% of their size). That missed our marks, but beat predicting no change between like cases. The others' mean misses were: HISS 0.36 eV (17%), r²SCAN 0.39 eV (18%). At the Si and Ge of a channel, its barriers counted from H₂ in the gas were on average 0.33 eV too low (21%), and its energies to free an H atom 0.48 eV too high (18%). Some of the measured barriers count from H₂ dissolved in the oxide, which could move that first error by 0.1 eV (6%) either way. Those are all in Si, SiGe, SiC or SiO₂, and no other material's, passivant's or step's energy was checked. r²SCAN's anharmonic X–H stretches were on average 2.6% from 12 measured ones, some of them on free surfaces. That failed our check, as it did no better between like cases than predicting no change. Against 10 measured levels of dangling bonds at Si and SiC under SiO₂, HSE06 was 0.58 eV off on average (28% of the gap). That failed our check, as it did no better between like cases than predicting no change. On Si its +1/0 levels were on average 0.31 eV too low (28%), and its 0/−1 levels 0.13 eV too high (12%). On SiC those of a C adatom over a second-layer C, which may not be the measured centre, were 2.01 eV too high (62%). On the hollow site, which was tried afterwards, its +1/0 level was 0.43 eV too low (13%), and its 0/−1 level 0.92 eV too high (28%). Against 46 measured levels of main-group defects in bulk crystals, placed in the middle of such stacks' channels, HSE06 gave a value for 43, and was 0.13 eV off on average (7% of the gap). That missed our marks, but beat predicting no change between like cases. Against 24 measured levels of transition metals placed likewise, HSE06 was 0.18 eV off on average (13% of the gap). That passed our check. Against 9 measured levels in insulators, which are less surely assigned, HSE06 gave a value for 7, and was 0.54 eV off on average (8% of the insulator's calculated gap), mostly too low. That missed our marks, but beat predicting no change between like cases. Against 36 measured valence offsets at insulators, HSE06 was 0.73 eV off on average (36% of their size), mostly too low. That missed our marks, but beat predicting no change between like cases. HSE06's isotropic hyperfine couplings were a median of 22% from 9 measured ones. That missed our marks, but beat predicting no change between like cases. For Al₂O₃ on GaN(0001), the HSE06 barrier for holes from GaN into amorphous Al₂O₃, at its (0001) face, is 0.65 eV (60%) under the median of 5 laboratories' measurements, which span 1.4 eV. For Al₂O₃ on GaN(0001), the HSE06 barrier for holes from GaN into amorphous Al₂O₃, at its (000-1) face, is 0.56 eV (28%) under one laboratory's measurement. For Al₂O₃ on GaN(0001), the HSE06 barrier for electrons from GaN into amorphous Al₂O₃, at its (0001) face, is 0.40 eV (18%) under one laboratory's measurement. On Al₂O₃ on GaN(0001): The disorder of so small a cell leaves a built-in field of about 0.9 V/nm in the film, in HSE06, which shifts its levels with depth. The Al₂O₃ has partly ordered, following the crystal, with its O in five planes, so it is no true glass, though its band edges are taken as the glass's."], "members": [{"member": "2 H", "note": "At mid-gap HSE06 has the charge +2 when bare, and +2 with the passivant. In HSE06's charge +4 the passivant has left the vacancy's neighbours, and bonds only to O157 and O197. That charge's energies and levels are those of the open vacancy with the passivant beside it. In HSE06's charge +3 the passivant has left the vacancy's neighbours, and bonds only to O157 and O197. That charge's energies and levels are those of the open vacancy with the passivant beside it. Bare: In HSE06's charge +2 and +1 the stack has rebonded well beyond the defect, and an atom over 5 Å away has moved by over 1 Å. Its energy and levels include that rearrangement. With the passivant: In HSE06's charge +4 the stack has rebonded well beyond the defect, and an atom over 5 Å away has moved by over 1 Å. Its energy and levels include that rearrangement.", "HSE06": 4.93, "HISS": 4.96, "r²SCAN": 5.11}, {"member": "F", "note": "At mid-gap HSE06 has the charge +2 when bare, and +1 with the passivant. Bare: In HSE06's charge +2 and +1 the stack has rebonded well beyond the defect, and an atom over 5 Å away has moved by over 1 Å. Its energy and levels include that rearrangement. With the passivant: In HSE06's charge +1 the stack has rebonded well beyond the defect, and an atom over 5 Å away has moved by over 1 Å. Its energy and levels include that rearrangement.", "HSE06": 5.45, "HISS": 5.63, "r²SCAN": 5.91}, {"member": "H", "note": "At mid-gap HSE06 has the charge +2 when bare, and +1 with the passivant. In HSE06's charge +3 the passivant has left the vacancy's neighbours, and bonds only to O234. That charge's energies and levels are those of the open vacancy with the passivant beside it. In HSE06's charge +2 the passivant has left the vacancy's neighbours, and bonds only to O234. That charge's energies and levels are those of the open vacancy with the passivant beside it. Bare: In HSE06's charge +2 and +1 the stack has rebonded well beyond the defect, and an atom over 5 Å away has moved by over 1 Å. Its energy and levels include that rearrangement. With the passivant: In HSE06 these atoms have left their sites in the clean stack, by up to 1.7 Å: in charge +3, +2 and +1, Al276; in charge −1, H286. The energies and levels of such a charge include that rearrangement. With the passivant: In charge +3 the atoms ended in different forms in HSE06 and r²SCAN, so part of their difference is one of structure. With the passivant: In HSE06's charge +1 the stack has rebonded well beyond the defect, and an atom over 5 Å away has moved by over 1 Å. Its energy and levels include that rearrangement."}]}, {"quantity": "the energy that passivation takes up, in eV, with atoms exchanged with their elements and the Fermi level at mid-gap in GaN", "methods_and_checks": ["Plane-wave PAW DFT, with waves that fade out about a cutoff of 510 eV and end at 561, the one k-point (¼, ¼, ¼) and 0.01 eV of Gaussian smearing. The meta-GGA r²SCAN and the screened hybrid HSE06 each relaxed all the atoms, at a fixed lattice. The learned potential PET-MAD proposed the forms. Each defect is in its lowest held charge, and a group such as OH is whole unless a note says otherwise. A layer's band edges are calculated apart, in the same functional on a k-mesh, and lined up by the potential at its inner atoms. They are the bulk material's, and lack a thin layer's confinement, though a monolayer's are those of the lone sheet. A crystal's have r²SCAN's shift from spin–orbit coupling, which nothing else has, and a glass's lie in the tails of its bands. Against 10 measured activation energies of H₂'s reaction with dangling bonds and of the H's loss, with zero-point terms, HSE06 was 0.35 eV off on average (16% of their size). That missed our marks, but beat predicting no change between like cases. The others' mean misses were: HISS 0.36 eV (17%), r²SCAN 0.39 eV (18%). At the Si and Ge of a channel, its barriers counted from H₂ in the gas were on average 0.33 eV too low (21%), and its energies to free an H atom 0.48 eV too high (18%). Some of the measured barriers count from H₂ dissolved in the oxide, which could move that first error by 0.1 eV (6%) either way. Those are all in Si, SiGe, SiC or SiO₂, and no other material's, passivant's or step's energy was checked. r²SCAN's anharmonic X–H stretches were on average 2.6% from 12 measured ones, some of them on free surfaces. That failed our check, as it did no better between like cases than predicting no change. Against 10 measured levels of dangling bonds at Si and SiC under SiO₂, HSE06 was 0.58 eV off on average (28% of the gap). That failed our check, as it did no better between like cases than predicting no change. On Si its +1/0 levels were on average 0.31 eV too low (28%), and its 0/−1 levels 0.13 eV too high (12%). On SiC those of a C adatom over a second-layer C, which may not be the measured centre, were 2.01 eV too high (62%). On the hollow site, which was tried afterwards, its +1/0 level was 0.43 eV too low (13%), and its 0/−1 level 0.92 eV too high (28%). Against 46 measured levels of main-group defects in bulk crystals, placed in the middle of such stacks' channels, HSE06 gave a value for 43, and was 0.13 eV off on average (7% of the gap). That missed our marks, but beat predicting no change between like cases. Against 24 measured levels of transition metals placed likewise, HSE06 was 0.18 eV off on average (13% of the gap). That passed our check. Against 9 measured levels in insulators, which are less surely assigned, HSE06 gave a value for 7, and was 0.54 eV off on average (8% of the insulator's calculated gap), mostly too low. That missed our marks, but beat predicting no change between like cases. Against 36 measured valence offsets at insulators, HSE06 was 0.73 eV off on average (36% of their size), mostly too low. That missed our marks, but beat predicting no change between like cases. HSE06's isotropic hyperfine couplings were a median of 22% from 9 measured ones. That missed our marks, but beat predicting no change between like cases. For Al₂O₃ on GaN(0001), the HSE06 barrier for holes from GaN into amorphous Al₂O₃, at its (0001) face, is 0.65 eV (60%) under the median of 5 laboratories' measurements, which span 1.4 eV. For Al₂O₃ on GaN(0001), the HSE06 barrier for holes from GaN into amorphous Al₂O₃, at its (000-1) face, is 0.56 eV (28%) under one laboratory's measurement. For Al₂O₃ on GaN(0001), the HSE06 barrier for electrons from GaN into amorphous Al₂O₃, at its (0001) face, is 0.40 eV (18%) under one laboratory's measurement. On Al₂O₃ on GaN(0001): The disorder of so small a cell leaves a built-in field of about 0.9 V/nm in the film, in HSE06, which shifts its levels with depth. The Al₂O₃ has partly ordered, following the crystal, with its O in five planes, so it is no true glass, though its band edges are taken as the glass's."], "members": [{"member": "2 H", "note": "At mid-gap HSE06 has the charge +2 when bare, and +2 with the passivant. In HSE06's charge +4 the passivant has left the vacancy's neighbours, and bonds only to O157 and O197. That charge's energies and levels are those of the open vacancy with the passivant beside it. In HSE06's charge +3 the passivant has left the vacancy's neighbours, and bonds only to O157 and O197. That charge's energies and levels are those of the open vacancy with the passivant beside it. Bare: In HSE06's charge +2 and +1 the stack has rebonded well beyond the defect, and an atom over 5 Å away has moved by over 1 Å. Its energy and levels include that rearrangement. With the passivant: In HSE06's charge +4 the stack has rebonded well beyond the defect, and an atom over 5 Å away has moved by over 1 Å. Its energy and levels include that rearrangement.", "HSE06": -0.4, "HISS": -0.44, "r²SCAN": -0.45}, {"member": "F", "note": "At mid-gap HSE06 has the charge +2 when bare, and +1 with the passivant. Bare: In HSE06's charge +2 and +1 the stack has rebonded well beyond the defect, and an atom over 5 Å away has moved by over 1 Å. Its energy and levels include that rearrangement. With the passivant: In HSE06's charge +1 the stack has rebonded well beyond the defect, and an atom over 5 Å away has moved by over 1 Å. Its energy and levels include that rearrangement.", "HSE06": -4.67, "HISS": -4.99, "r²SCAN": -5.05}, {"member": "H", "note": "At mid-gap HSE06 has the charge +2 when bare, and +1 with the passivant. In HSE06's charge +3 the passivant has left the vacancy's neighbours, and bonds only to O234. That charge's energies and levels are those of the open vacancy with the passivant beside it. In HSE06's charge +2 the passivant has left the vacancy's neighbours, and bonds only to O234. That charge's energies and levels are those of the open vacancy with the passivant beside it. Bare: In HSE06's charge +2 and +1 the stack has rebonded well beyond the defect, and an atom over 5 Å away has moved by over 1 Å. Its energy and levels include that rearrangement. With the passivant: In HSE06 these atoms have left their sites in the clean stack, by up to 1.7 Å: in charge +3, +2 and +1, Al276; in charge −1, H286. The energies and levels of such a charge include that rearrangement. With the passivant: In charge +3 the atoms ended in different forms in HSE06 and r²SCAN, so part of their difference is one of structure. With the passivant: In HSE06's charge +1 the stack has rebonded well beyond the defect, and an atom over 5 Å away has moved by over 1 Å. Its energy and levels include that rearrangement."}]}, {"quantity": "the level +3/+2 with the passivant, in eV over the valence edge of GaN", "methods_and_checks": ["Plane-wave PAW DFT, with waves that fade out about a cutoff of 510 eV and end at 561, the one k-point (¼, ¼, ¼) and 0.01 eV of Gaussian smearing. The meta-GGA r²SCAN and the screened hybrid HSE06 each relaxed all the atoms, at a fixed lattice. The learned potential PET-MAD proposed the forms. Each defect is in its lowest held charge, and a group such as OH is whole unless a note says otherwise. A layer's band edges are calculated apart, in the same functional on a k-mesh, and lined up by the potential at its inner atoms. They are the bulk material's, and lack a thin layer's confinement, though a monolayer's are those of the lone sheet. A crystal's have r²SCAN's shift from spin–orbit coupling, which nothing else has, and a glass's lie in the tails of its bands. Against 10 measured activation energies of H₂'s reaction with dangling bonds and of the H's loss, with zero-point terms, HSE06 was 0.35 eV off on average (16% of their size). That missed our marks, but beat predicting no change between like cases. The others' mean misses were: HISS 0.36 eV (17%), r²SCAN 0.39 eV (18%). At the Si and Ge of a channel, its barriers counted from H₂ in the gas were on average 0.33 eV too low (21%), and its energies to free an H atom 0.48 eV too high (18%). Some of the measured barriers count from H₂ dissolved in the oxide, which could move that first error by 0.1 eV (6%) either way. Those are all in Si, SiGe, SiC or SiO₂, and no other material's, passivant's or step's energy was checked. r²SCAN's anharmonic X–H stretches were on average 2.6% from 12 measured ones, some of them on free surfaces. That failed our check, as it did no better between like cases than predicting no change. Against 10 measured levels of dangling bonds at Si and SiC under SiO₂, HSE06 was 0.58 eV off on average (28% of the gap). That failed our check, as it did no better between like cases than predicting no change. On Si its +1/0 levels were on average 0.31 eV too low (28%), and its 0/−1 levels 0.13 eV too high (12%). On SiC those of a C adatom over a second-layer C, which may not be the measured centre, were 2.01 eV too high (62%). On the hollow site, which was tried afterwards, its +1/0 level was 0.43 eV too low (13%), and its 0/−1 level 0.92 eV too high (28%). Against 46 measured levels of main-group defects in bulk crystals, placed in the middle of such stacks' channels, HSE06 gave a value for 43, and was 0.13 eV off on average (7% of the gap). That missed our marks, but beat predicting no change between like cases. Against 24 measured levels of transition metals placed likewise, HSE06 was 0.18 eV off on average (13% of the gap). That passed our check. Against 9 measured levels in insulators, which are less surely assigned, HSE06 gave a value for 7, and was 0.54 eV off on average (8% of the insulator's calculated gap), mostly too low. That missed our marks, but beat predicting no change between like cases. Against 36 measured valence offsets at insulators, HSE06 was 0.73 eV off on average (36% of their size), mostly too low. That missed our marks, but beat predicting no change between like cases. HSE06's isotropic hyperfine couplings were a median of 22% from 9 measured ones. That missed our marks, but beat predicting no change between like cases. For Al₂O₃ on GaN(0001), the HSE06 barrier for holes from GaN into amorphous Al₂O₃, at its (0001) face, is 0.65 eV (60%) under the median of 5 laboratories' measurements, which span 1.4 eV. For Al₂O₃ on GaN(0001), the HSE06 barrier for holes from GaN into amorphous Al₂O₃, at its (000-1) face, is 0.56 eV (28%) under one laboratory's measurement. For Al₂O₃ on GaN(0001), the HSE06 barrier for electrons from GaN into amorphous Al₂O₃, at its (0001) face, is 0.40 eV (18%) under one laboratory's measurement. On Al₂O₃ on GaN(0001): The disorder of so small a cell leaves a built-in field of about 0.9 V/nm in the film, in HSE06, which shifts its levels with depth. The Al₂O₃ has partly ordered, following the crystal, with its O in five planes, so it is no true glass, though its band edges are taken as the glass's."], "members": [{"member": "2 H", "note": "In HSE06 these two charges are never the lowest together. In HSE06's charge +4 the passivant has left the vacancy's neighbours, and bonds only to O157 and O197. That charge's energies and levels are those of the open vacancy with the passivant beside it. In HSE06's charge +3 the passivant has left the vacancy's neighbours, and bonds only to O157 and O197. That charge's energies and levels are those of the open vacancy with the passivant beside it. Bare: In HSE06's charge +2 and +1 the stack has rebonded well beyond the defect, and an atom over 5 Å away has moved by over 1 Å. Its energy and levels include that rearrangement. With the passivant: In HSE06's charge +4 the stack has rebonded well beyond the defect, and an atom over 5 Å away has moved by over 1 Å. Its energy and levels include that rearrangement.", "HSE06": -0.08, "HISS": 0.18, "TASK": -0.96, "r²SCAN": -0.71}, {"member": "H", "note": "In HSE06 these two charges are never the lowest together. In HSE06's charge +3 the passivant has left the vacancy's neighbours, and bonds only to O234. That charge's energies and levels are those of the open vacancy with the passivant beside it. In HSE06's charge +2 the passivant has left the vacancy's neighbours, and bonds only to O234. That charge's energies and levels are those of the open vacancy with the passivant beside it. Bare: In HSE06's charge +2 and +1 the stack has rebonded well beyond the defect, and an atom over 5 Å away has moved by over 1 Å. Its energy and levels include that rearrangement. With the passivant: In HSE06 these atoms have left their sites in the clean stack, by up to 1.7 Å: in charge +3, +2 and +1, Al276; in charge −1, H286. The energies and levels of such a charge include that rearrangement. With the passivant: In charge +3 the atoms ended in different forms in HSE06 and r²SCAN, so part of their difference is one of structure. With the passivant: In HSE06's charge +1 the stack has rebonded well beyond the defect, and an atom over 5 Å away has moved by over 1 Å. Its energy and levels include that rearrangement.", "HSE06": 2.33, "TASK": 1.72, "r²SCAN": 1.69}]}, {"quantity": "the level +2/+1 with the passivant, in eV over the valence edge of GaN", "methods_and_checks": ["Plane-wave PAW DFT, with waves that fade out about a cutoff of 510 eV and end at 561, the one k-point (¼, ¼, ¼) and 0.01 eV of Gaussian smearing. The meta-GGA r²SCAN and the screened hybrid HSE06 each relaxed all the atoms, at a fixed lattice. The learned potential PET-MAD proposed the forms. Each defect is in its lowest held charge, and a group such as OH is whole unless a note says otherwise. A layer's band edges are calculated apart, in the same functional on a k-mesh, and lined up by the potential at its inner atoms. They are the bulk material's, and lack a thin layer's confinement, though a monolayer's are those of the lone sheet. A crystal's have r²SCAN's shift from spin–orbit coupling, which nothing else has, and a glass's lie in the tails of its bands. Against 10 measured activation energies of H₂'s reaction with dangling bonds and of the H's loss, with zero-point terms, HSE06 was 0.35 eV off on average (16% of their size). That missed our marks, but beat predicting no change between like cases. The others' mean misses were: HISS 0.36 eV (17%), r²SCAN 0.39 eV (18%). At the Si and Ge of a channel, its barriers counted from H₂ in the gas were on average 0.33 eV too low (21%), and its energies to free an H atom 0.48 eV too high (18%). Some of the measured barriers count from H₂ dissolved in the oxide, which could move that first error by 0.1 eV (6%) either way. Those are all in Si, SiGe, SiC or SiO₂, and no other material's, passivant's or step's energy was checked. r²SCAN's anharmonic X–H stretches were on average 2.6% from 12 measured ones, some of them on free surfaces. That failed our check, as it did no better between like cases than predicting no change. Against 10 measured levels of dangling bonds at Si and SiC under SiO₂, HSE06 was 0.58 eV off on average (28% of the gap). That failed our check, as it did no better between like cases than predicting no change. On Si its +1/0 levels were on average 0.31 eV too low (28%), and its 0/−1 levels 0.13 eV too high (12%). On SiC those of a C adatom over a second-layer C, which may not be the measured centre, were 2.01 eV too high (62%). On the hollow site, which was tried afterwards, its +1/0 level was 0.43 eV too low (13%), and its 0/−1 level 0.92 eV too high (28%). Against 46 measured levels of main-group defects in bulk crystals, placed in the middle of such stacks' channels, HSE06 gave a value for 43, and was 0.13 eV off on average (7% of the gap). That missed our marks, but beat predicting no change between like cases. Against 24 measured levels of transition metals placed likewise, HSE06 was 0.18 eV off on average (13% of the gap). That passed our check. Against 9 measured levels in insulators, which are less surely assigned, HSE06 gave a value for 7, and was 0.54 eV off on average (8% of the insulator's calculated gap), mostly too low. That missed our marks, but beat predicting no change between like cases. Against 36 measured valence offsets at insulators, HSE06 was 0.73 eV off on average (36% of their size), mostly too low. That missed our marks, but beat predicting no change between like cases. HSE06's isotropic hyperfine couplings were a median of 22% from 9 measured ones. That missed our marks, but beat predicting no change between like cases. For Al₂O₃ on GaN(0001), the HSE06 barrier for holes from GaN into amorphous Al₂O₃, at its (0001) face, is 0.65 eV (60%) under the median of 5 laboratories' measurements, which span 1.4 eV. For Al₂O₃ on GaN(0001), the HSE06 barrier for holes from GaN into amorphous Al₂O₃, at its (000-1) face, is 0.56 eV (28%) under one laboratory's measurement. For Al₂O₃ on GaN(0001), the HSE06 barrier for electrons from GaN into amorphous Al₂O₃, at its (0001) face, is 0.40 eV (18%) under one laboratory's measurement. On Al₂O₃ on GaN(0001): The disorder of so small a cell leaves a built-in field of about 0.9 V/nm in the film, in HSE06, which shifts its levels with depth. The Al₂O₃ has partly ordered, following the crystal, with its O in five planes, so it is no true glass, though its band edges are taken as the glass's."], "members": [{"member": "2 H", "note": "In HSE06 these two charges are never the lowest together. In HSE06's charge +4 the passivant has left the vacancy's neighbours, and bonds only to O157 and O197. That charge's energies and levels are those of the open vacancy with the passivant beside it. In HSE06's charge +3 the passivant has left the vacancy's neighbours, and bonds only to O157 and O197. That charge's energies and levels are those of the open vacancy with the passivant beside it. Bare: In HSE06's charge +2 and +1 the stack has rebonded well beyond the defect, and an atom over 5 Å away has moved by over 1 Å. Its energy and levels include that rearrangement. With the passivant: In HSE06's charge +4 the stack has rebonded well beyond the defect, and an atom over 5 Å away has moved by over 1 Å. Its energy and levels include that rearrangement.", "HSE06": 3.27, "TASK": 2.8, "r²SCAN": 2.63}, {"member": "H", "note": "In HSE06 these two charges are never the lowest together. In HSE06's charge +3 the passivant has left the vacancy's neighbours, and bonds only to O234. That charge's energies and levels are those of the open vacancy with the passivant beside it. In HSE06's charge +2 the passivant has left the vacancy's neighbours, and bonds only to O234. That charge's energies and levels are those of the open vacancy with the passivant beside it. Bare: In HSE06's charge +2 and +1 the stack has rebonded well beyond the defect, and an atom over 5 Å away has moved by over 1 Å. Its energy and levels include that rearrangement. With the passivant: In HSE06 these atoms have left their sites in the clean stack, by up to 1.7 Å: in charge +3, +2 and +1, Al276; in charge −1, H286. The energies and levels of such a charge include that rearrangement. With the passivant: In charge +3 the atoms ended in different forms in HSE06 and r²SCAN, so part of their difference is one of structure. With the passivant: In HSE06's charge +1 the stack has rebonded well beyond the defect, and an atom over 5 Å away has moved by over 1 Å. Its energy and levels include that rearrangement."}]}, {"quantity": "the level +1/0 with the passivant, in eV over the valence edge of GaN", "methods_and_checks": ["Plane-wave PAW DFT, with waves that fade out about a cutoff of 510 eV and end at 561, the one k-point (¼, ¼, ¼) and 0.01 eV of Gaussian smearing. The meta-GGA r²SCAN and the screened hybrid HSE06 each relaxed all the atoms, at a fixed lattice. The learned potential PET-MAD proposed the forms. Each defect is in its lowest held charge, and a group such as OH is whole unless a note says otherwise. A layer's band edges are calculated apart, in the same functional on a k-mesh, and lined up by the potential at its inner atoms. They are the bulk material's, and lack a thin layer's confinement, though a monolayer's are those of the lone sheet. A crystal's have r²SCAN's shift from spin–orbit coupling, which nothing else has, and a glass's lie in the tails of its bands. Against 10 measured activation energies of H₂'s reaction with dangling bonds and of the H's loss, with zero-point terms, HSE06 was 0.35 eV off on average (16% of their size). That missed our marks, but beat predicting no change between like cases. The others' mean misses were: HISS 0.36 eV (17%), r²SCAN 0.39 eV (18%). At the Si and Ge of a channel, its barriers counted from H₂ in the gas were on average 0.33 eV too low (21%), and its energies to free an H atom 0.48 eV too high (18%). Some of the measured barriers count from H₂ dissolved in the oxide, which could move that first error by 0.1 eV (6%) either way. Those are all in Si, SiGe, SiC or SiO₂, and no other material's, passivant's or step's energy was checked. r²SCAN's anharmonic X–H stretches were on average 2.6% from 12 measured ones, some of them on free surfaces. That failed our check, as it did no better between like cases than predicting no change. Against 10 measured levels of dangling bonds at Si and SiC under SiO₂, HSE06 was 0.58 eV off on average (28% of the gap). That failed our check, as it did no better between like cases than predicting no change. On Si its +1/0 levels were on average 0.31 eV too low (28%), and its 0/−1 levels 0.13 eV too high (12%). On SiC those of a C adatom over a second-layer C, which may not be the measured centre, were 2.01 eV too high (62%). On the hollow site, which was tried afterwards, its +1/0 level was 0.43 eV too low (13%), and its 0/−1 level 0.92 eV too high (28%). Against 46 measured levels of main-group defects in bulk crystals, placed in the middle of such stacks' channels, HSE06 gave a value for 43, and was 0.13 eV off on average (7% of the gap). That missed our marks, but beat predicting no change between like cases. Against 24 measured levels of transition metals placed likewise, HSE06 was 0.18 eV off on average (13% of the gap). That passed our check. Against 9 measured levels in insulators, which are less surely assigned, HSE06 gave a value for 7, and was 0.54 eV off on average (8% of the insulator's calculated gap), mostly too low. That missed our marks, but beat predicting no change between like cases. Against 36 measured valence offsets at insulators, HSE06 was 0.73 eV off on average (36% of their size), mostly too low. That missed our marks, but beat predicting no change between like cases. HSE06's isotropic hyperfine couplings were a median of 22% from 9 measured ones. That missed our marks, but beat predicting no change between like cases. For Al₂O₃ on GaN(0001), the HSE06 barrier for holes from GaN into amorphous Al₂O₃, at its (0001) face, is 0.65 eV (60%) under the median of 5 laboratories' measurements, which span 1.4 eV. For Al₂O₃ on GaN(0001), the HSE06 barrier for holes from GaN into amorphous Al₂O₃, at its (000-1) face, is 0.56 eV (28%) under one laboratory's measurement. For Al₂O₃ on GaN(0001), the HSE06 barrier for electrons from GaN into amorphous Al₂O₃, at its (0001) face, is 0.40 eV (18%) under one laboratory's measurement. On Al₂O₃ on GaN(0001): The disorder of so small a cell leaves a built-in field of about 0.9 V/nm in the film, in HSE06, which shifts its levels with depth. The Al₂O₃ has partly ordered, following the crystal, with its O in five planes, so it is no true glass, though its band edges are taken as the glass's."], "members": [{"member": "2 H", "note": "In HSE06 these two charges are never the lowest together. In HSE06's charge +4 the passivant has left the vacancy's neighbours, and bonds only to O157 and O197. That charge's energies and levels are those of the open vacancy with the passivant beside it. In HSE06's charge +3 the passivant has left the vacancy's neighbours, and bonds only to O157 and O197. That charge's energies and levels are those of the open vacancy with the passivant beside it. Bare: In HSE06's charge +2 and +1 the stack has rebonded well beyond the defect, and an atom over 5 Å away has moved by over 1 Å. Its energy and levels include that rearrangement. With the passivant: In HSE06's charge +4 the stack has rebonded well beyond the defect, and an atom over 5 Å away has moved by over 1 Å. Its energy and levels include that rearrangement.", "HSE06": 1.39, "HISS": 1.68, "TASK": 0.82}, {"member": "F", "note": "In HSE06 these two charges are never the lowest together. Bare: In HSE06's charge +2 and +1 the stack has rebonded well beyond the defect, and an atom over 5 Å away has moved by over 1 Å. Its energy and levels include that rearrangement. With the passivant: In HSE06's charge +1 the stack has rebonded well beyond the defect, and an atom over 5 Å away has moved by over 1 Å. Its energy and levels include that rearrangement."}, {"member": "H", "note": "In HSE06 these two charges are never the lowest together. In HSE06's charge +3 the passivant has left the vacancy's neighbours, and bonds only to O234. That charge's energies and levels are those of the open vacancy with the passivant beside it. In HSE06's charge +2 the passivant has left the vacancy's neighbours, and bonds only to O234. That charge's energies and levels are those of the open vacancy with the passivant beside it. Bare: In HSE06's charge +2 and +1 the stack has rebonded well beyond the defect, and an atom over 5 Å away has moved by over 1 Å. Its energy and levels include that rearrangement. With the passivant: In HSE06 these atoms have left their sites in the clean stack, by up to 1.7 Å: in charge +3, +2 and +1, Al276; in charge −1, H286. The energies and levels of such a charge include that rearrangement. With the passivant: In charge +3 the atoms ended in different forms in HSE06 and r²SCAN, so part of their difference is one of structure. With the passivant: In HSE06's charge +1 the stack has rebonded well beyond the defect, and an atom over 5 Å away has moved by over 1 Å. Its energy and levels include that rearrangement."}]}, {"quantity": "the level +1/−1 with the passivant, in eV over the valence edge of GaN", "methods_and_checks": ["Plane-wave PAW DFT, with waves that fade out about a cutoff of 510 eV and end at 561, the one k-point (¼, ¼, ¼) and 0.01 eV of Gaussian smearing. The meta-GGA r²SCAN and the screened hybrid HSE06 each relaxed all the atoms, at a fixed lattice. The learned potential PET-MAD proposed the forms. Each defect is in its lowest held charge, and a group such as OH is whole unless a note says otherwise. A layer's band edges are calculated apart, in the same functional on a k-mesh, and lined up by the potential at its inner atoms. They are the bulk material's, and lack a thin layer's confinement, though a monolayer's are those of the lone sheet. A crystal's have r²SCAN's shift from spin–orbit coupling, which nothing else has, and a glass's lie in the tails of its bands. Against 10 measured activation energies of H₂'s reaction with dangling bonds and of the H's loss, with zero-point terms, HSE06 was 0.35 eV off on average (16% of their size). That missed our marks, but beat predicting no change between like cases. The others' mean misses were: HISS 0.36 eV (17%), r²SCAN 0.39 eV (18%). At the Si and Ge of a channel, its barriers counted from H₂ in the gas were on average 0.33 eV too low (21%), and its energies to free an H atom 0.48 eV too high (18%). Some of the measured barriers count from H₂ dissolved in the oxide, which could move that first error by 0.1 eV (6%) either way. Those are all in Si, SiGe, SiC or SiO₂, and no other material's, passivant's or step's energy was checked. r²SCAN's anharmonic X–H stretches were on average 2.6% from 12 measured ones, some of them on free surfaces. That failed our check, as it did no better between like cases than predicting no change. Against 10 measured levels of dangling bonds at Si and SiC under SiO₂, HSE06 was 0.58 eV off on average (28% of the gap). That failed our check, as it did no better between like cases than predicting no change. On Si its +1/0 levels were on average 0.31 eV too low (28%), and its 0/−1 levels 0.13 eV too high (12%). On SiC those of a C adatom over a second-layer C, which may not be the measured centre, were 2.01 eV too high (62%). On the hollow site, which was tried afterwards, its +1/0 level was 0.43 eV too low (13%), and its 0/−1 level 0.92 eV too high (28%). Against 46 measured levels of main-group defects in bulk crystals, placed in the middle of such stacks' channels, HSE06 gave a value for 43, and was 0.13 eV off on average (7% of the gap). That missed our marks, but beat predicting no change between like cases. Against 24 measured levels of transition metals placed likewise, HSE06 was 0.18 eV off on average (13% of the gap). That passed our check. Against 9 measured levels in insulators, which are less surely assigned, HSE06 gave a value for 7, and was 0.54 eV off on average (8% of the insulator's calculated gap), mostly too low. That missed our marks, but beat predicting no change between like cases. Against 36 measured valence offsets at insulators, HSE06 was 0.73 eV off on average (36% of their size), mostly too low. That missed our marks, but beat predicting no change between like cases. HSE06's isotropic hyperfine couplings were a median of 22% from 9 measured ones. That missed our marks, but beat predicting no change between like cases. For Al₂O₃ on GaN(0001), the HSE06 barrier for holes from GaN into amorphous Al₂O₃, at its (0001) face, is 0.65 eV (60%) under the median of 5 laboratories' measurements, which span 1.4 eV. For Al₂O₃ on GaN(0001), the HSE06 barrier for holes from GaN into amorphous Al₂O₃, at its (000-1) face, is 0.56 eV (28%) under one laboratory's measurement. For Al₂O₃ on GaN(0001), the HSE06 barrier for electrons from GaN into amorphous Al₂O₃, at its (0001) face, is 0.40 eV (18%) under one laboratory's measurement. On Al₂O₃ on GaN(0001): The disorder of so small a cell leaves a built-in field of about 0.9 V/nm in the film, in HSE06, which shifts its levels with depth. The Al₂O₃ has partly ordered, following the crystal, with its O in five planes, so it is no true glass, though its band edges are taken as the glass's."], "members": [{"member": "F", "note": "Bare: In HSE06's charge +2 and +1 the stack has rebonded well beyond the defect, and an atom over 5 Å away has moved by over 1 Å. Its energy and levels include that rearrangement. With the passivant: In HSE06's charge +1 the stack has rebonded well beyond the defect, and an atom over 5 Å away has moved by over 1 Å. Its energy and levels include that rearrangement.", "HISS": 3.92, "TASK": 2.8, "r²SCAN": 2.67}, {"member": "H", "note": "In HSE06's charge +3 the passivant has left the vacancy's neighbours, and bonds only to O234. That charge's energies and levels are those of the open vacancy with the passivant beside it. In HSE06's charge +2 the passivant has left the vacancy's neighbours, and bonds only to O234. That charge's energies and levels are those of the open vacancy with the passivant beside it. Bare: In HSE06's charge +2 and +1 the stack has rebonded well beyond the defect, and an atom over 5 Å away has moved by over 1 Å. Its energy and levels include that rearrangement. With the passivant: In HSE06 these atoms have left their sites in the clean stack, by up to 1.7 Å: in charge +3, +2 and +1, Al276; in charge −1, H286. The energies and levels of such a charge include that rearrangement. With the passivant: In charge +3 the atoms ended in different forms in HSE06 and r²SCAN, so part of their difference is one of structure. With the passivant: In HSE06's charge +1 the stack has rebonded well beyond the defect, and an atom over 5 Å away has moved by over 1 Å. Its energy and levels include that rearrangement.", "HSE06": 3.36, "HISS": 3.89, "TASK": 2.95, "r²SCAN": 2.76}]}, {"quantity": "the level 0/−1 with the passivant, in eV over the valence edge of GaN", "methods_and_checks": ["Plane-wave PAW DFT, with waves that fade out about a cutoff of 510 eV and end at 561, the one k-point (¼, ¼, ¼) and 0.01 eV of Gaussian smearing. The meta-GGA r²SCAN and the screened hybrid HSE06 each relaxed all the atoms, at a fixed lattice. The learned potential PET-MAD proposed the forms. Each defect is in its lowest held charge, and a group such as OH is whole unless a note says otherwise. A layer's band edges are calculated apart, in the same functional on a k-mesh, and lined up by the potential at its inner atoms. They are the bulk material's, and lack a thin layer's confinement, though a monolayer's are those of the lone sheet. A crystal's have r²SCAN's shift from spin–orbit coupling, which nothing else has, and a glass's lie in the tails of its bands. Against 10 measured activation energies of H₂'s reaction with dangling bonds and of the H's loss, with zero-point terms, HSE06 was 0.35 eV off on average (16% of their size). That missed our marks, but beat predicting no change between like cases. The others' mean misses were: HISS 0.36 eV (17%), r²SCAN 0.39 eV (18%). At the Si and Ge of a channel, its barriers counted from H₂ in the gas were on average 0.33 eV too low (21%), and its energies to free an H atom 0.48 eV too high (18%). Some of the measured barriers count from H₂ dissolved in the oxide, which could move that first error by 0.1 eV (6%) either way. Those are all in Si, SiGe, SiC or SiO₂, and no other material's, passivant's or step's energy was checked. r²SCAN's anharmonic X–H stretches were on average 2.6% from 12 measured ones, some of them on free surfaces. That failed our check, as it did no better between like cases than predicting no change. Against 10 measured levels of dangling bonds at Si and SiC under SiO₂, HSE06 was 0.58 eV off on average (28% of the gap). That failed our check, as it did no better between like cases than predicting no change. On Si its +1/0 levels were on average 0.31 eV too low (28%), and its 0/−1 levels 0.13 eV too high (12%). On SiC those of a C adatom over a second-layer C, which may not be the measured centre, were 2.01 eV too high (62%). On the hollow site, which was tried afterwards, its +1/0 level was 0.43 eV too low (13%), and its 0/−1 level 0.92 eV too high (28%). Against 46 measured levels of main-group defects in bulk crystals, placed in the middle of such stacks' channels, HSE06 gave a value for 43, and was 0.13 eV off on average (7% of the gap). That missed our marks, but beat predicting no change between like cases. Against 24 measured levels of transition metals placed likewise, HSE06 was 0.18 eV off on average (13% of the gap). That passed our check. Against 9 measured levels in insulators, which are less surely assigned, HSE06 gave a value for 7, and was 0.54 eV off on average (8% of the insulator's calculated gap), mostly too low. That missed our marks, but beat predicting no change between like cases. Against 36 measured valence offsets at insulators, HSE06 was 0.73 eV off on average (36% of their size), mostly too low. That missed our marks, but beat predicting no change between like cases. HSE06's isotropic hyperfine couplings were a median of 22% from 9 measured ones. That missed our marks, but beat predicting no change between like cases. For Al₂O₃ on GaN(0001), the HSE06 barrier for holes from GaN into amorphous Al₂O₃, at its (0001) face, is 0.65 eV (60%) under the median of 5 laboratories' measurements, which span 1.4 eV. For Al₂O₃ on GaN(0001), the HSE06 barrier for holes from GaN into amorphous Al₂O₃, at its (000-1) face, is 0.56 eV (28%) under one laboratory's measurement. For Al₂O₃ on GaN(0001), the HSE06 barrier for electrons from GaN into amorphous Al₂O₃, at its (0001) face, is 0.40 eV (18%) under one laboratory's measurement. On Al₂O₃ on GaN(0001): The disorder of so small a cell leaves a built-in field of about 0.9 V/nm in the film, in HSE06, which shifts its levels with depth. The Al₂O₃ has partly ordered, following the crystal, with its O in five planes, so it is no true glass, though its band edges are taken as the glass's."], "members": [{"member": "F", "note": "In HSE06 these two charges are never the lowest together. Bare: In HSE06's charge +2 and +1 the stack has rebonded well beyond the defect, and an atom over 5 Å away has moved by over 1 Å. Its energy and levels include that rearrangement. With the passivant: In HSE06's charge +1 the stack has rebonded well beyond the defect, and an atom over 5 Å away has moved by over 1 Å. Its energy and levels include that rearrangement.", "HSE06": 3.2, "HISS": 3.78, "TASK": 2.53, "r²SCAN": 2.54}, {"member": "H", "note": "In HSE06 these two charges are never the lowest together. In HSE06's charge +3 the passivant has left the vacancy's neighbours, and bonds only to O234. That charge's energies and levels are those of the open vacancy with the passivant beside it. In HSE06's charge +2 the passivant has left the vacancy's neighbours, and bonds only to O234. That charge's energies and levels are those of the open vacancy with the passivant beside it. Bare: In HSE06's charge +2 and +1 the stack has rebonded well beyond the defect, and an atom over 5 Å away has moved by over 1 Å. Its energy and levels include that rearrangement. With the passivant: In HSE06 these atoms have left their sites in the clean stack, by up to 1.7 Å: in charge +3, +2 and +1, Al276; in charge −1, H286. The energies and levels of such a charge include that rearrangement. With the passivant: In charge +3 the atoms ended in different forms in HSE06 and r²SCAN, so part of their difference is one of structure. With the passivant: In HSE06's charge +1 the stack has rebonded well beyond the defect, and an atom over 5 Å away has moved by over 1 Å. Its energy and levels include that rearrangement.", "HSE06": 2.92, "HISS": 3.36, "TASK": 2.57, "r²SCAN": 2.4}], "agreement": {"margin": 0.05, "HISS against HSE06": {"on_each_member's_sign": {"agree": 2, "disagree": 0}, "on_each_pair's_order": {"agree": 1, "disagree": 0}, "mean_difference": 0.51, "mean_absolute_difference_as_percent_of_the_mean_size": 16.7, "mean_absolute_difference_in_changes_between_members_as_percent_of_their_mean_size": 50.0}, "TASK against HSE06": {"on_each_member's_sign": {"agree": 2, "disagree": 0}, "on_each_pair's_order": {"agree": 0, "disagree": 0, "too_close_to_tell": 1}, "mean_difference": -0.51, "mean_absolute_difference_as_percent_of_the_mean_size": 16.7, "mean_absolute_difference_in_changes_between_members_as_percent_of_their_mean_size": 114.3}, "r²SCAN against HSE06": {"on_each_member's_sign": {"agree": 2, "disagree": 0}, "on_each_pair's_order": {"agree": 1, "disagree": 0}, "mean_difference": -0.59, "mean_absolute_difference_as_percent_of_the_mean_size": 19.3, "mean_absolute_difference_in_changes_between_members_as_percent_of_their_mean_size": 50.0}}}]}